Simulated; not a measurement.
{"property": "capture of carriers at a defect's level", "host": "α-Al₂O₃", "formula": "Al2O3", "space_group": "R-3c", "defect": "Ge on a site of Al next to Si on a site of Al", "symbol": "Ge_Al–Si_Al", "level": "(-1/-2)", "method": "Every value is calculated by DFT, and not measured, in our plane-wave PAW DFT code. Each is under its method's name: the screened hybrid HSE06; DD-r²SCAN, which is r²SCAN with a share of 1/ε∞ = 0.322 of unscreened exact exchange; the middle-range hybrid HISS; or plain r²SCAN, whose gap is too narrow. The cell has 190 sites, on r²SCAN's lattice, with one mean-value k-point and smooth cutoffs centred on 510 eV (HSE06 and HISS) and 540 eV (DD-r²SCAN and r²SCAN). Each charge's start came from a search of many sites, shapes and spins in r²SCAN and HSE06, on an earlier build. HSE06 relaxed those starts. To find two states that a downhill path joins, one charge's structure is then given the other charge and relaxed. Each method relaxed both states at those spins, and followed each along the line through the minima, with closed shells kept unpolarised. Lower electronic states were searched for at both minima's structures, and not at the other points. The points take a looser SCF tolerance than the default, which moved a test's energy by under 0.2 meV. Where the carrier leaves its orbital on the defect, the difference of the two curves is extended as a straight line. Levels have Kumagai and Oba's correction (Phys. Rev. B 89, 195205), and count from that method's own band edges. The ions beyond the cell are added, as a second vibration that a point charge displaces, to the relaxation energies, Huang–Rhys factors, light, barriers and cross-sections. Cross-sections follow Alkauskas, Yan and Van de Walle (Phys. Rev. B 90, 075202), on each method's anharmonic curves. All take HSE06's electron–phonon coupling with the bands within 26 meV of the edge, uncorrected for the cell's charge, and a point charge's Sommerfeld factor at HSE06's harmonic mean mass. That analysis is by our own code. There is no spin–orbit coupling, dispersion term, vibrational entropy or narrowing of the gap by vibrations.", "lab_check": {"result": "This kind missed most of the marks that were set before it was compared with measurements. Only its levels passed. The figures are HSE06's, mostly for Si, Ge and GaN, and no gate oxide or silicon nitride was checked.", "levels": "Passed in HSE06 and DD-r²SCAN, and missed in the other two. 55 of 57 were found, and missed by 0.13 eV on average (10% of the gap), and by up to 0.67. DD-r²SCAN's missed by 0.13, HISS's by 0.18 and r²SCAN's by 0.28. Differences within a host missed by 0.14 eV, which is 90% of their mean size, though those over 0.2 eV had the right sign in 93% of pairs. The only three in oxides (Ga₂O₃ and ZnO) were all about 0.4 eV too shallow (34 to 71% of their depth). HSE06's gaps of GaN and AlN are 8% too narrow, and the other hybrids' 5 to 16% too wide. Oxides' gaps may be further off.", "relaxation_energies": "Missed. 20 were too large by 0.17 eV on average (53% of the measured mean), as an offset and not a factor, and the other hybrids' were larger still. In GaN about 0.07 eV of that comes from how the measured ones are defined. Changes within a host were good to 28%, and those over 0.1 eV had the right sign in 96% of pairs. Ten phonon energies were 37% too low, largely as they leave out the ions beyond the cell.", "light": "Missed. All 16 energies were too low, by 0.45 eV on average (17%; DD-r²SCAN's missed by 12% and HISS's by 11%) and by up to 1.3 in ZnO, though changes over 0.2 eV within a host all had the right sign. Ten widths in GaN were within 11% on average, but their order was unreliable.", "cross_sections": "Missed badly. 30 of 44 got a value. The 16 that release under three times their relaxation energy were off by a median factor of 10, and by up to 10⁵. The other 14 were off by a median factor of about 6,000, and by up to 10¹⁰ or more, nearly all too low, as were all 7 at attractive centres.", "barriers": "Missed. The cross-sections' own had a value for only 11, which missed by 0.02 eV on average, or as much as their size. Of the 16 classical barriers on the curves, 8 were under 0.1 eV, and the rest were 0.12 to 2.3 eV. So a high barrier or a small cross-section here doesn't show that the real capture is slow."}, "known_error": "A random sample, of 69 levels of 25 defects, was repeated in HSE06 in a cell about twice as large, at one k-point. In gaps over 2 eV the levels moved by 0.3% of the gap on average, the relaxation energies by 1.5% of their mean and the barriers by 5% of theirs. In narrower gaps those were 1.3%, 7% and 27%, the last mostly in a few cases. Cross-sections typically moved under twofold, but at worst by over 10⁵ (in Ge). By the later, fuller set of those repeats, about one in nine distances between the minima, and one in seven Huang–Rhys factors, moved by 10% or more. Searching 26 crossings in all coordinates changed their barriers by about 20% of their mean, and lowered 5 by over 0.1 eV. In a small cell, VASP's HSE06 repeated 172 sums of the two relaxation energies to 0.3% of their mean in the wider gaps, and to 0.5% in the narrower. In one more it ended in another electronic state, and was 55% higher. A barrier that rests on an extended curve is rough. Searching 61 defects again, with three times the random moves, found a lower state at 7 of their 183 stable charges (4%).", "definitions": "Q is the mass-weighted distance along the straight line from the higher charge's minimum (x = 0) to the lower's (x = 1). A charge's relaxation energy is its energy at the other's structure above its own minimum. Its phonon energy is from the cell's curvature along Q about that minimum, and its Huang–Rhys factor counts the phonons in its relaxation. A barrier on the curves is the least classical energy at which the two states meet, with the carrier at its band's edge. Tunnelling or a crossing off the line can make a real activation energy far lower, and a repulsive centre's field adds to it. Marcus's is (released − λ)²/4λ, for the mean relaxation energy λ, where the two are within twofold. A capture is inverted if it releases more than the final charge's relaxation energy. Light's energies are vertical ones, between the level and that band's edge. They're given where they lie in the gap and both charges keep the carrier on the defect, and don't show that it glows. A width is at half height, for a Gaussian. It takes one vibration along the line for all those in the cell, and so is narrower than they would give wherever soft and stiff ones both take part. A cross-section is for direct capture by many phonons alone, into one final structure, and is the coefficient over √(3kT/m), with the density-of-states mass. It leaves out capture through excited or hydrogen-like states, other vibrations, Auger capture and light, so a real one can be far larger. The carrier is taken to be in its band, though many oxides trap holes by themselves. A host's atom between the sites, with an empty site beside it, has sometimes just swung aside by about 1 Å, with its bonds whole. A small v is a vacancy.", "notes_with_values_in_HSE06_unless_they_name_another_method": ["Some of these results are doubtful; see the notes after them."], "band_gap_eV": {"HSE06": 8.11, "DD-r²SCAN": 10.15, "HISS": 9.45, "r²SCAN": 7.15}, "level_above_valence_band_eV": {"HSE06": 5.58, "DD-r²SCAN": 6.81, "HISS": 6.29, "r²SCAN": 4.87}, "distance_between_the_minima_u½Å": {"HSE06": 2.46, "DD-r²SCAN": 2.46, "HISS": 2.5, "r²SCAN": 2.51}, "longest_move_of_an_atom_Å": {"HSE06": 0.19, "DD-r²SCAN": 0.19, "HISS": 0.19, "r²SCAN": 0.19}, "part_of_each_relaxation_energy_from_ions_beyond_the_cell_eV": 0.39, "states": [{"charge": -1, "net_spin_μB": 1, "structure_in_HSE06": "One Si lies between the sites, with 3 O at 1.62 Å and 1 Ge at 2.20 Å. One Ge lies 0.96 Å from a 6-fold site of Al, with 3 O at 1.93 Å and 1 Si at 2.20 Å. A 6-fold site of Al is empty, 1.40 Å from the Si and 3.61 Å from the Ge. Those two atoms are 2.20 Å apart.", "relaxation_energy_eV": {"HSE06": 1.67, "DD-r²SCAN": 1.82, "HISS": 1.83, "r²SCAN": 1.64}, "phonon_energy_meV": {"HSE06": 42, "DD-r²SCAN": 44, "HISS": 44, "r²SCAN": 41}, "Huang_Rhys_factor": {"HSE06": 34.0, "DD-r²SCAN": 36.0, "HISS": 36.0, "r²SCAN": 34.0}}, {"charge": -2, "net_spin_μB": 0, "structure_in_HSE06": "One Si lies between the sites, with 3 O at 1.63 Å and 1 Ge at 2.21 Å. One Ge lies between the sites, with 3 O at 2.01 Å, 1 Si at 2.21 Å and 1 Al at 2.56 Å. A 6-fold site of Al is empty, 1.06 Å from the Si and 1.15 Å from the Ge. A 6-fold site of Al is empty, 1.58 Å from the Si and 3.80 Å from the Ge. The two empty sites are 2.65 Å apart. Those two atoms are 2.21 Å apart.", "relaxation_energy_eV": {"HSE06": 1.72, "DD-r²SCAN": 1.86, "HISS": 1.87, "r²SCAN": 1.69}, "phonon_energy_meV": {"HSE06": 45, "DD-r²SCAN": 47, "HISS": 47, "r²SCAN": 44}, "Huang_Rhys_factor": {"HSE06": 33.0, "DD-r²SCAN": 35.0, "HISS": 35.0, "r²SCAN": 33.0}}], "electron_capture": {"reaction": "Ge_Al–Si_Al(-1) + e⁻ → Ge_Al–Si_Al(-2)", "centre": "repulsive", "energy_released_eV": {"HSE06": 2.53, "DD-r²SCAN": 3.34, "HISS": 3.15, "r²SCAN": 2.28}, "barrier_on_the_curves_eV": {"r²SCAN": 0.06}, "Marcus's_barrier_eV": {"HSE06": 0.1, "DD-r²SCAN": 0.31, "HISS": 0.23, "r²SCAN": 0.06}, "emitted_light_eV": {"HSE06": 0.82, "DD-r²SCAN": 1.49, "HISS": 1.28, "r²SCAN": 0.59}, "its_width_at_0_K_eV": {"DD-r²SCAN": 0.76, "HISS": 0.76}, "absorbed_light_that_frees_the_carrier_eV": {"HSE06": 4.2, "DD-r²SCAN": 5.16, "HISS": 4.98, "r²SCAN": 3.92}, "direct_multiphonon_cross_section_at_300_K_cm²": {"HSE06": 1.5e-18, "DD-r²SCAN": 1.5e-20, "HISS": 8.9e-20, "r²SCAN": 4.7e-18}, "its_range_among_the_hybrids_in_decades": 2.0, "in_HSE06": {"coupling_eV_per_u½Å": 0.016, "coupling_taken_at": "Ge_Al–Si_Al(-2)", "Sommerfeld_factor_at_300_K": 0.011, "coefficient_at_300_K_cm³_per_s": 2.9e-11, "cross_section_cm²": {"150 K": 2.7e-19, "450 K": 4.1e-18}, "its_activation_energy_near_300_K_eV": 0.06}}, "hole_capture": {"reaction": "Ge_Al–Si_Al(-2) + h⁺ → Ge_Al–Si_Al(-1)", "centre": "attractive", "energy_released_eV": {"HSE06": 5.58, "DD-r²SCAN": 6.81, "HISS": 6.29, "r²SCAN": 4.87}, "barrier_rests_on_an_extended_curve_in": "HSE06, DD-r²SCAN, HISS and r²SCAN", "barrier_on_the_curves_eV": {"HSE06": "over 2.5", "DD-r²SCAN": "over 2.5", "HISS": "over 2.5"}, "Marcus's_barrier_eV": {"HSE06": 2.23, "DD-r²SCAN": "over 2.5", "HISS": "over 2.5", "r²SCAN": 1.54}, "emitted_light_eV": {"HSE06": 3.91, "DD-r²SCAN": 4.99, "HISS": 4.47, "r²SCAN": 3.23}, "its_width_at_0_K_eV": {"HSE06": 0.72, "DD-r²SCAN": 0.75, "HISS": 0.75, "r²SCAN": 0.7}, "absorbed_light_that_frees_the_carrier_eV": {"HSE06": 7.29, "DD-r²SCAN": 8.66, "HISS": 8.16, "r²SCAN": 6.56}, "doubts_on_the_cross_section": "In HSE06 the capture releases over three times its relaxation energy, where one vibration gives far too little, and other routes usually take over. An attractive centre often captures much faster through its hydrogen-like states.", "direct_multiphonon_cross_section_at_300_K_cm²": {"HSE06": "under 1e-24", "DD-r²SCAN": "under 1e-24", "HISS": "under 1e-24", "r²SCAN": "under 1e-24"}, "in_HSE06": {"coupling_eV_per_u½Å": 0.0057, "coupling_taken_at": "Ge_Al–Si_Al(-1)", "Sommerfeld_factor_at_300_K": 31.0}}, "agreement_between_methods": {"the_level_lies": {"in the gap's upper half": "HSE06, DD-r²SCAN, HISS and r²SCAN"}, "the_lower_barrier_on_the_curves_is": {"the electron's": "HSE06, DD-r²SCAN, HISS and r²SCAN"}, "the_electron's_capture_is": {"inverted": "HSE06, DD-r²SCAN, HISS and r²SCAN"}, "the_hole's_capture_is": {"inverted": "HSE06, DD-r²SCAN, HISS and r²SCAN"}, "range_of_λ_among_the_hybrids_as_percent_of_its_mean": 9}, "atoms_in_HSE06": {"orbital_that_takes_the_carrier": "By Löwdin's projections at x = 0.5 and one k-point, which can make like atoms differ, it has 54% on Ge1 (mostly p), 5% on O5 (mostly p), 5% on O4 (mostly p) and 5% on O6 (mostly p), and 1% on the half of the atoms that is furthest from the defect.", "bonds_and_near_distances_that_change_most_Å_from_-1_to_-2": ["Al1–O13 1.949 → 2.052", "Al1–O14 1.949 → 2.052", "Al1–O15 1.949 → 2.052", "O4–Ge1 1.928 → 2.009", "O5–Ge1 1.928 → 2.009", "O6–Ge1 1.928 → 2.009"], "columns": "atom | place at x = 0, in Å from the defect's middle | move to x = 1, in Å | moments at x = 0 and 1, in μB", "nearest_atoms": ["Si1 | 0.00 0.00 0.27 | 0.00 0.00 -0.18 | 0.04 0.00", "Ge1 | 0.00 0.00 -1.94 | 0.00 0.00 -0.19 | 0.44 0.00", "O1 | 0.73 -1.43 0.48 | -0.01 0.02 -0.03 | 0.01 0.00", "O2 | -1.60 0.08 0.48 | 0.02 0.00 -0.03 | 0.01 0.00", "O3 | 0.87 1.35 0.48 | -0.01 -0.01 -0.03 | 0.01 0.00", "O4 | -1.06 1.61 -1.90 | -0.03 0.06 0.03 | 0.07 0.00", "O5 | -0.86 -1.72 -1.90 | -0.03 -0.06 0.03 | 0.07 0.00", "O6 | 1.93 0.11 -1.90 | 0.07 0.00 0.03 | 0.07 0.00", "O7 | -1.04 -1.49 2.57 | 0.00 0.00 0.01 | 0.00 0.00", "O8 | -0.77 1.65 2.57 | 0.00 0.00 0.01 | 0.00 0.00", "O9 | 1.81 -0.16 2.57 | 0.00 0.00 0.01 | 0.00 0.00", "O10 | -1.69 -0.10 -4.00 | -0.12 0.00 -0.06 | 0.05 0.00", "O11 | 0.93 -1.41 -4.00 | 0.06 -0.10 -0.06 | 0.05 0.00", "O12 | 0.76 1.51 -4.00 | 0.06 0.10 -0.06 | 0.05 0.00", "Al1 | 0.00 0.00 -4.86 | 0.00 0.00 0.17 | 0.03 0.00", "O13 | 1.46 0.00 -6.15 | 0.00 0.01 0.02 | 0.00 0.00", "O14 | -0.73 -1.26 -6.15 | 0.00 -0.01 0.02 | 0.00 0.00", "O15 | -0.73 1.26 -6.15 | -0.01 0.00 0.02 | 0.00 0.00"]}, "curves_in_HSE06": {"columns": "x | Q in u½Å | the cell's energy in eV above its own minimum, of Ge_Al–Si_Al(-1) | of Ge_Al–Si_Al(-2). Brackets mark a point that the curve leaves out, as one charge's electrons are changing their state there or before it, and a dash one that wasn't obtained.", "points": ["-1.43 | -3.52 | 2.594 | (6.068)", "-1.05 | -2.58 | 1.399 | (4.737)", "-0.69 | -1.69 | 0.600 | 3.452", "-0.33 | -0.82 | 0.140 | 2.262", "0.00 | 0.00 | 0.000 | 1.321", "0.25 | 0.61 | 0.080 | 0.762", "0.50 | 1.23 | 0.319 | 0.348", "0.75 | 1.84 | 0.717 | 0.089", "1.00 | 2.46 | 1.275 | 0.000", "1.32 | 3.23 | 2.209 | 0.153", "1.62 | 3.98 | 3.355 | 0.616", "1.92 | 4.72 | (4.708) | 1.422", "2.22 | 5.45 | – | 2.627"]}, "host_crystal": {"primitive_cell_Å": ["-4.7596 0.0000 0.0000", "2.3798 -4.1219 0.0000", "-2.3798 1.3740 4.3321"], "supercell_matrix": [[-2, -3, -1], [0, 2, -1], [3, 0, -1]], "nearest_image_Å": 12.7, "means_over_directions_in_r²SCAN": {"optical_permittivity": 3.1, "static_permittivity": 10.1, "mean_longitudinal_optical_phonon_meV": 108}, "masses_of_one_band_and_valley_in_HSE06": {"electron": {"density_of_states": 0.38, "harmonic_mean": 0.38}, "hole": {"density_of_states": 2.1, "harmonic_mean": 0.9}}}, "notes_on_the_results": {"notes_with_values_in_HSE06_unless_they_name_another_method": ["This Ge_Al–Si_Al(-1) lies 0.52 eV above the lowest that was found at that charge, and so is metastable. The level between the two charges' lowest states is at 6.10 eV from the valence band's edge.", "In Ge_Al–Si_Al(-1), Si has left its site.", "Ge_Al–Si_Al(-1) is never the lowest charge (a negative U), by at least 0.53 eV: 0 and -2 are equal at 6.63 eV from the valence band's edge.", "In Ge_Al–Si_Al(-2), Si has left its site.", "In Ge_Al–Si_Al(-2), Ge has left its site."]}, "run_times": ["HSE06 relaxation and search for lower electronic states in our DFT code, 4 runs (190 atoms): 20 to 30 s each on one H100.", "HSE06 in our DFT code: both charges' relaxations, the points of both curves, and the searches for lower electronic states (190 atoms): 172 s on one H100.", "HSE06 relaxation of the perfect supercell, and band edges in the primitive cell, in our DFT code (190 atoms): 22 s on one H200.", "HSE06 electron–phonon couplings with the band edges in our DFT code (190 atoms): 100 s on one H100.", "DD-r²SCAN in our DFT code: both charges' relaxations, the points of both curves, and the searches for lower electronic states (190 atoms): 195 s on one H100.", "DD-r²SCAN relaxation of the perfect supercell, and band edges in the primitive cell, in our DFT code (190 atoms): 14 s on one H200.", "HISS in our DFT code: both charges' relaxations, the points of both curves, and the searches for lower electronic states (190 atoms): 211 s on one H100.", "HISS relaxation of the perfect supercell, and band edges in the primitive cell, in our DFT code (190 atoms): 28 s on one H200.", "r²SCAN in our DFT code: both charges' relaxations, the points of both curves, and the searches for lower electronic states (190 atoms): 697 s on 32 vCPUs (Intel Xeon 6975P-C).", "r²SCAN relaxation of the perfect supercell, and band edges in the primitive cell, in our DFT code (190 atoms): 12 s on 32 vCPUs (AMD EPYC)."]}